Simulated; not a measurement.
{"formula": "HgCd3Se4", "space_group": "P-43m", "property": "point defect", "of": {"defect": "interstitial H"}, "method": {"name": "HSE06 supercell at one k-point, with the atoms held where r²SCAN+rVV10 left them after a search in PBEsol, and corrected for its size", "program": "VASP 6.6.1, with our DFT code for the band gap and the permittivities, and pydefect 0.10.1 for the correction", "known_error": "Hydrogen's levels were 0.09 eV from measured ones on average in eight semiconductors."}, "notes": ["Charges from +1 to −1 were calculated, in a supercell of 48 atoms whose images lie 10.6 Å apart. There, at one mean-value k-point, away from Γ, VASP relaxed ten defect structures with PBEsol, and then, with r²SCAN+rVV10, the best at each charge that the defect held. A relaxation stops, often at its first step in the second functional, once it is predicted to gain under 4 meV more in the first or 8 meV in the second, and that gain is counted. One that runs out of steps may have up to 50 meV left. The size correction (after Kumagai and Oba) uses a static permittivity of 13.1.", "Only its likeliest places were calculated, so a lower one may have been missed. Only the nearest neighbours are listed, so longer bonds may be left out.", "A shallow level's depth isn't the hybrid's own, since the model takes its mass and permittivity from the study in r²SCAN.", "The remaining notes are on the crystal's structure and ground state.", "Without spin–orbit coupling, a narrow gap in r²SCAN+rVV10 of a compound of Sb, Te, Hg or Tl can be too wide as well as too narrow.", "With spin–orbit coupling a gap in r²SCAN+rVV10 is usually too narrow, so it needn't be nearer the real one than the gap without."], "values": {"host_band_gap_eV": 1.07, "stable_charges": [1, 0], "transition_levels": [{"charges": "+1/0", "above_valence_band_eV": 1.07, "below_conduction_band_eV": 0.0, "kind": "shallow donor"}]}, "structure": {"cell": {"a": 6.112}, "sites": [["Hg", "1a", 0, 0, 0], ["Cd", "3c", 0, 0.5, 0.5], ["Se", "4e", 0.2516, 0.2516, 0.2516]], "relaxed_in": "r²SCAN+rVV10", "starting_structure": "a calculated one from the Alexandria database"}, "ground_state": {"method": "r²SCAN+rVV10", "program": "our DFT code", "energy_above_hull_meV_per_atom": 9, "magnetic_order": "none"}, "notes_on_the_results": {"notes": ["VASP then ran HSE06 on two of the defect's structures and on the perfect cell, with the atoms held. Those are the states that were stable in r²SCAN or might become so, and the hybrid hasn't tested any other charge. The valence-band top is the perfect cell's highest level, moved by r²SCAN's step from its k-point to the true top, and the gap of 1.1 eV is HSE06's by our DFT code. These values leave out spin–orbit coupling, which narrows the ground state's gap by 0.11 eV.", "As the Fermi level rises through the gap, the defect's charge goes from +1 to 0. (+1/0) is shallow: no deeper state of its electron was found, and a hydrogen-like model with a calculated band mass of 0.083 free-electron masses binds it by under 0.01 eV. No negative state was found to be stable in the gap.", "Counting from the valence-band top, the study from r²SCAN+rVV10's energies, in the same gap, has (+1/0) shallow, under 0.01 eV from the conduction-band bottom by a hydrogen-like model.", "At a charge of +1, it has 1 Se at 1.49 Å."]}, "run_times": {"this_property": ["Our DFT code, r²SCAN single point, 2 runs (8 atoms): 7 s (54 k-points) and 10 s (256 k-points) on 4 vCPUs (AMD EPYC).", "Our DFT code, r²SCAN single point with band energies, 2 runs (8 atoms, 5×5×5 k-mesh): 6 s (bands at 2 k-points) and 14 s (bands at 36 k-points) on 4 vCPUs (AMD EPYC).", "Our DFT code, HSE06 single point (8 atoms, 5×5×5 k-mesh): 26 s on 16 vCPUs (AMD EPYC).", "Our DFT code, r²SCAN single point with band energies (8 atoms, 5×5×5 k-mesh, bands at 4 k-points): 6 s on 4 vCPUs (Intel Xeon 6975P-C).", "Our DFT code, r²SCAN DFPT Γ-point phonons, permittivity and Born charges with their ground state (8 atoms, 256 k-points, further k-points of its own for the field's response): 2.3 min on 4 vCPUs (AMD EPYC 9R45).", "pydefect, finite-size charge corrections, 13 runs: 2 to 6 s each on 4 vCPUs, summing to 43 s.", "Its runs, timed or not, include those on the perfect crystal, and the semilocal search for the defect's structures."]}}